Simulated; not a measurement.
{"formula": "NaMnPO4", "space_group": "Pnma", "property": "band gap and magnetic moments under pressure", "method": {"name": "r²SCAN+U (U = 1.7 eV on Mn), from cells of slightly less and more volume with the shape and atoms relaxed, at 0 K", "program": "dft", "known_error": "In our tests of r²SCAN on nine mostly stiff crystals without moments, the gap's dE/d ln V was on average 1.0 eV from the measured one and its dE/dP 7 meV per GPa, though a soft crystal's error per GPa can be many times that, and those tests say nothing of a magnet's slopes."}, "notes": ["The remaining notes are on the crystal's structure and ground state.", "A real form can lie above another if it is made at high pressure or temperature. DFT can also misrank two forms, as r²SCAN puts rutile above anatase, and hcp Co above bcc.", "In our tests on oxides of divalent Mn or Ni, the gap in r²SCAN with a U was mostly too narrow, by up to 1.8 eV.", "r²SCAN+U can choose the wrong magnetic order, or give one to a crystal that really has none."], "caution": "The crystal's structure or ground state is in some doubt; see the notes after the results.", "structure": {"cell": {"a": 9.11, "b": 6.889, "c": 5.097}, "sites": [["Na", "4c", 0.1484, 0.25, 0.4748], ["Mn", "4a", 0, 0, 0], ["P", "4c", 0.3235, 0.25, 0.973], ["O", "4c", 0.1522, 0.25, 0.9582], ["O", "4c", 0.3789, 0.25, 0.2605], ["O", "8d", 0.1214, 0.5679, 0.3317]], "relaxed_in": "r²SCAN+U (U = 1.7 eV on Mn)", "starting_structure": "a measured one from the Crystallography Open Database"}, "values": {"gap_slope_with_pressure_meV_per_GPa": 12.7, "gap_slope_with_log_volume_eV": -1.19, "least_direct_gap_slope_with_log_volume_eV": -1.07, "log_moment_slope_with_log_volume": 0.06, "hydrostatic_bulk_modulus_GPa": 93.5}, "ground_state": {"method": "r²SCAN+U", "program": "dft", "energy_above_hull_meV_per_atom": 9, "band_gap_eV": 3.94, "magnetic_order": "antiferromagnetic"}, "notes_on_the_results": {"notes": ["With 2% less and more volume (steps of 0.02 in ln V), and the shape and atoms relaxed, in the same magnetic order, the pressure changes by +1.98 and −1.76 GPa, which is a bulk modulus of 93.5 GPa. Each 1% of volume changes a by 0.26%, b by 0.39% and c by 0.35%.", "The r²SCAN+U gap changes by +23 meV when squeezed and by −25 meV when stretched, so dE/d ln V is −1.19 eV and dE/dP is 12.7 meV per GPa.", "The least direct gap changes by +21 meV when squeezed and by −22 meV when stretched, so its dE/d ln V is −1.07 eV and its dE/dP is 11.5 meV per GPa.", "The integral of the spin density's size, which is 0.70 μB per atom, changes by −0.12% when squeezed and by +0.11% when stretched, so d ln m/d ln V is 0.06.", "The remaining notes are on the crystal's structure and ground state.", "The crystal lies 9 meV per atom above another structure of this formula, one from the Materials Project in space group Pnma too but with its atoms arranged differently."]}, "run_times": {"this_property": ["r²SCAN+U relaxation in a fixed cell, 6 runs (28 atoms, 120 k-points, spin-polarised): from 31 s (2 steps) to 65 s (5 steps) on 16 vCPUs (AMD EPYC), summing to 4.8 min.", "r²SCAN+U single point with band energies, 3 runs (28 atoms, 120 k-points, bands at 58 k-points, spin-polarised): 31 to 54 s each on 16 vCPUs, summing to 1.9 min.", "Together these used 1.8 vCPU-hours."]}}